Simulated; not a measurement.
{"series": "Knocking atoms off amorphous HfO₂ with 6.7 OH per nm², then modified (added HCl: 6 in the cell, or 5.0 per nm²), along the normal", "what_changes": "the kicked atoms", "about": "These values are gathered from the members' own records, and the series may have further members that aren't given here. A pair of members is compared in the methods that have both. The methods disagree on it if two put it in opposite orders, each by more than any stated margin, and it's otherwise too close to tell if one is within that margin. Signs are counted likewise. A percentage is null where the mean size is within the margin. Agreement between methods doesn't show that they're right.", "quantities": [{"quantity": "the least kick that takes it off, in eV", "methods_and_checks": ["Molecular dynamics in r²SCAN in VASP, on few k-points, with each threshold found to within 3%. Where surfaces are compared, each has one site, chosen for its few bonds to the host, and beside a foreign atom if any is. It needn't be the easiest site. A group's atoms all get the same velocity, and the threshold for a recoil of just one of them could be quite different. A sample was searched again in other functionals. Three thresholds in r²SCAN were checked against electron-beam damage. A threshold's largest part is the energy to free an atom, which was checked by 24 elements' cohesive energies, without zero-point or spin–orbit terms. In r²SCAN those are a mean of 0.36 eV (6%) off, and the differences between elements 0.51 eV (25%), of which 94% have the right sign. The three thresholds meet the marks that were set beforehand, and those differences miss theirs, of 20%. Neither check has a surface of this sort, so it's unchecked."], "members": [{"member": "HfCl from atom 77, with 7 bonds to O", "note": "HfClO(OH)(OH₂) leaves. It probably has to squeeze past another atom. Its own record lists doubts.", "r²SCAN": 27.9}, {"member": "HfCl₂ from atom 63, with 5 bonds to Cl and O", "note": "HfCl₃(OH) leaves. Its own record lists doubts.", "r²SCAN": 6.94}, {"member": "HfCl₃ from atom 63, with 5 bonds to Hf and O", "note": "HfCl₃(OH) leaves. Its own record lists doubts.", "r²SCAN": 7.93, "PBEsol": 7.11, "RPBE": 4.58}]}, {"quantity": "the frozen removal energy, in eV", "methods_and_checks": ["In VASP, on few k-points. The energy to take the kicked atoms far away with every atom frozen, theirs and the slab's, as single points on the r²SCAN structure. The slab and the free atoms are each neutral, and each the lowest that a few starting spins led to. The other methods start from r²SCAN's electronic states, and only rVV10 has long-range dispersion. Nothing relaxes, so it's more than a desorption energy. It can't be measured."], "members": [{"member": "HfCl from atom 77, with 7 bonds to O", "note": "Its own record lists doubts.", "r²SCAN": 22.69, "r²SCAN+rVV10": 23.23, "PBEsol": 22.61, "RPBE": 19.67, "HSE06": 22.77}, {"member": "HfCl₂ from atom 63, with 5 bonds to Cl and O", "note": "Its own record lists doubts.", "r²SCAN": 16.0, "r²SCAN+rVV10": 16.49, "PBEsol": 15.82, "RPBE": 13.49, "HSE06": 15.96}, {"member": "HfCl₃ from atom 63, with 5 bonds to Hf and O", "note": "Its own record lists doubts.", "r²SCAN": 14.01, "r²SCAN+rVV10": 14.62, "PBEsol": 13.79, "RPBE": 11.31, "HSE06": 13.72}], "agreement": {"margin": 0.1, "all methods": {"on_each_member's_sign": {"agree": 3, "disagree": 0}, "on_each_pair's_order": {"agree": 3, "disagree": 0}}, "r²SCAN+rVV10 against r²SCAN": {"on_each_member's_sign": {"agree": 3, "disagree": 0}, "on_each_pair's_order": {"agree": 3, "disagree": 0}, "mean_difference": 0.547, "mean_absolute_difference_as_percent_of_the_mean_size": 3.1, "mean_absolute_difference_in_changes_between_members_as_percent_of_their_mean_size": 1.4}, "PBEsol against r²SCAN": {"on_each_member's_sign": {"agree": 3, "disagree": 0}, "on_each_pair's_order": {"agree": 3, "disagree": 0}, "mean_difference": -0.16, "mean_absolute_difference_as_percent_of_the_mean_size": 0.9, "mean_absolute_difference_in_changes_between_members_as_percent_of_their_mean_size": 1.6}, "RPBE against r²SCAN": {"on_each_member's_sign": {"agree": 3, "disagree": 0}, "on_each_pair's_order": {"agree": 3, "disagree": 0}, "mean_difference": -2.74, "mean_absolute_difference_as_percent_of_the_mean_size": 15.6, "mean_absolute_difference_in_changes_between_members_as_percent_of_their_mean_size": 5.9}, "HSE06 against r²SCAN": {"on_each_member's_sign": {"agree": 3, "disagree": 0}, "on_each_pair's_order": {"agree": 3, "disagree": 0}, "mean_difference": -0.0833, "mean_absolute_difference_as_percent_of_the_mean_size": 0.8, "mean_absolute_difference_in_changes_between_members_as_percent_of_their_mean_size": 4.3}}}]}